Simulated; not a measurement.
{"formula": "InSbS3", "space_group": "Pnma", "property": "phonon spectrum", "method": {"name": "harmonic phonons by finite displacements in r²SCAN+rVV10", "program": "The DFT code for the forces and phonopy 4.13 for the interpolation, with our own scripts for the force constants and sums", "known_error": "In our tests of r²SCAN on insulators without moments, the highest optical frequency at Γ, without any longitudinal shift, was typically 1.3% from the measured one (91 crystals) and the entropy at 298 K 1.2% (62), with nine in ten within about 6 and 4%, but one soft polar mode was 30% too low."}, "notes": ["The force constants are from frozen waves at 8 distinct wavevectors, on a superlattice that is at least 7 Å across.", "The LO–TO splitting is from Born charges and ε∞ found by perturbation theory with r²SCAN.", "The optical frequencies at Γ are without the shift of the longitudinal modes.", "The sums over the modes are given whether or not the crystal survives to each temperature, and leave out anharmonicity and thermal expansion.", "An instability between the calculated wavevectors could be missed, as could a weak one to a uniform strain.", "The Debye temperature is that of a Debye spectrum with the same mean frequency, and can lie far from the usual one, which rests on the sound waves.", "The dispersion's lines are in the reciprocal axes of the conventional cell, and run from Γ up to the wave that doubles the primitive cell. A point with * is interpolated, which is least sure for the lowest branches, and can make a real mode imaginary. At ζ = 0 the longitudinal modes have their shift for that direction. On a superlattice under 10 Å across, a low mode with * can be off by half or more, as one was in our test of HfVGe. Here the interpolation may well make the lowest modes too soft.", "Wavevectors q are in the reciprocal axes of the conventional cell.", "The values leave out spin–orbit coupling.", "The remaining notes are on the crystal's structure and ground state.", "The gap in r²SCAN+rVV10 is typically 20 to 30% too narrow, by our tests."], "caution": "Some of these results are doubtful; see the notes after them.", "structure": {"cell": {"a": 9.325, "b": 3.824, "c": 13.277}, "sites": [["In", "4c", 0.1526, 0.25, 0.0438], ["Sb", "4c", 0.0268, 0.25, 0.6505], ["S", "4c", 0.001, 0.25, 0.8833], ["S", "4c", 0.1587, 0.25, 0.484], ["S", "4c", 0.3094, 0.25, 0.2082]], "relaxed_in": "r²SCAN+rVV10", "starting_structure": "a calculated one from the Materials Project"}, "values": {"has_imaginary_modes": false, "highest_frequency_cm-1": 324, "optical_frequencies_at_gamma_cm-1": [31, 36, 38, 50, 53, 56, 58, 58, 68, 70, 73, 74, 74, 78, 78, 79, 90, 125, 127, 144, 144, 156, 157, 178, 186, 190, 190, 192, 205, 212, 214, 223, 229, 234, 234, 241, 241, 242, 242, 243, 246, 250, 259, 262, 267, 277, 283, 285, 289, 290, 302, 303, 307, 317, 319, 323, 323], "highest_longitudinal_frequency_at_gamma_cm-1": 324, "frequencies_at_zone_boundary_cm-1": {"q = (0, 0, 1/2)": [20, 20, 25, 25, 32, 32, 57, 57, 57, 57, 62, 62, 71, 71, 76, 76, 78, 78, 90, 90, 126, 126, 144, 144, 156, 156, 182, 182, 191, 191, 195, 195, 216, 216, 228, 228, 234, 234, 236, 236, 244, 244, 248, 248, 252, 252, 271, 271, 287, 287, 289, 289, 302, 302, 312, 312, 321, 321, 322, 322], "q = (1/2, 0, 0)": [27, 27, 38, 38, 41, 41, 50, 50, 57, 57, 61, 61, 65, 65, 66, 66, 82, 82, 84, 84, 122, 122, 142, 142, 159, 159, 193, 193, 196, 196, 203, 203, 221, 221, 226, 226, 230, 230, 237, 237, 238, 238, 250, 250, 266, 266, 271, 271, 277, 277, 289, 289, 297, 297, 310, 310, 318, 318, 321, 321], "q = (1/2, 0, 1/2)": [29, 29, 35, 35, 44, 44, 47, 47, 56, 56, 63, 63, 65, 65, 73, 73, 80, 80, 82, 82, 122, 122, 142, 142, 159, 159, 193, 193, 196, 196, 207, 207, 222, 222, 224, 224, 229, 229, 229, 229, 237, 237, 250, 250, 269, 269, 272, 272, 285, 285, 287, 287, 297, 297, 310, 310, 316, 316, 322, 322], "q = (1/2, 1/2, 0)": [51, 51, 51, 51, 63, 63, 63, 63, 84, 84, 84, 84, 102, 102, 102, 102, 113, 113, 113, 113, 142, 142, 142, 142, 183, 183, 183, 183, 200, 200, 200, 200, 230, 230, 230, 230, 250, 250, 250, 250, 262, 262, 262, 262, 267, 267, 267, 267, 272, 272, 272, 272, 293, 293, 293, 293, 308, 308, 308, 308], "q = (1/2, 1/2, 1/2)": [51, 51, 51, 51, 64, 64, 64, 64, 85, 85, 85, 85, 102, 102, 102, 102, 113, 113, 113, 113, 142, 142, 142, 142, 183, 183, 183, 183, 201, 201, 201, 201, 230, 230, 230, 230, 251, 251, 251, 251, 260, 260, 260, 260, 266, 266, 266, 266, 274, 274, 274, 274, 294, 294, 294, 294, 307, 307, 307, 307], "q = (0, 1/2, 0)": [52, 52, 52, 52, 62, 62, 66, 66, 79, 79, 82, 82, 94, 94, 96, 96, 124, 124, 128, 128, 139, 139, 144, 144, 178, 178, 186, 186, 194, 194, 201, 201, 229, 229, 239, 239, 245, 245, 245, 245, 257, 257, 259, 259, 266, 266, 269, 269, 276, 276, 276, 276, 289, 289, 297, 297, 302, 302, 312, 312], "q = (0, 1/2, 1/2)": [52, 52, 53, 53, 62, 62, 66, 66, 80, 80, 80, 80, 94, 94, 96, 96, 126, 126, 127, 127, 140, 140, 143, 143, 182, 182, 187, 187, 191, 191, 197, 197, 230, 230, 237, 237, 249, 249, 250, 250, 254, 254, 262, 262, 262, 262, 269, 269, 271, 271, 278, 278, 291, 291, 297, 297, 303, 303, 311, 311]}, "dispersion_cm-1": {"(ζ, 0, 0)": {"ζ = 0": [0, 0, 0, 31, 36, 38, 50, 53, 56, 58, 58, 68, 70, 73, 74, 76, 78, 78, 79, 90, 127, 128, 144, 144, 156, 157, 178, 186, 190, 192, 203, 205, 212, 223, 229, 231, 234, 234, 241, 241, 242, 243, 246, 250, 259, 262, 267, 275, 277, 285, 287, 289, 290, 302, 303, 315, 317, 319, 323, 324], "ζ = 1/4*": [14, 22, 28, 31, 36, 40, 54, 55, 55, 55, 60, 62, 65, 69, 71, 74, 81, 81, 82, 84, 125, 126, 143, 143, 156, 159, 187, 190, 192, 193, 203, 207, 214, 223, 228, 230, 230, 232, 235, 240, 240, 243, 248, 251, 261, 265, 269, 276, 278, 281, 283, 292, 294, 300, 305, 314, 317, 319, 322, 323], "ζ = 1/2": [27, 27, 38, 38, 41, 41, 50, 50, 57, 57, 61, 61, 65, 65, 66, 66, 82, 82, 84, 84, 122, 122, 142, 142, 159, 159, 193, 193, 196, 196, 203, 203, 221, 221, 226, 226, 230, 230, 237, 237, 238, 238, 250, 250, 266, 266, 271, 271, 277, 277, 289, 289, 297, 297, 310, 310, 318, 318, 321, 321]}, "(0, ζ, 0)": {"ζ = 0": [0, 0, 0, 31, 36, 38, 50, 53, 56, 58, 58, 68, 70, 73, 74, 74, 78, 78, 79, 90, 125, 127, 144, 156, 157, 178, 180, 186, 190, 190, 192, 205, 214, 223, 229, 234, 234, 241, 241, 242, 243, 243, 246, 250, 259, 262, 267, 277, 283, 285, 289, 290, 298, 302, 303, 307, 317, 319, 323, 323], "ζ = 1/4*": [24, 29, 43, 44, 47, 50, 56, 59, 59, 64, 66, 68, 93, 97, 97, 102, 105, 106, 106, 113, 129, 134, 146, 146, 177, 177, 178, 186, 203, 205, 220, 224, 225, 227, 227, 229, 235, 236, 242, 248, 250, 253, 256, 258, 263, 264, 272, 275, 281, 282, 283, 285, 286, 288, 293, 293, 299, 308, 313, 313], "ζ = 1/2": [52, 52, 52, 52, 62, 62, 66, 66, 79, 79, 82, 82, 94, 94, 96, 96, 124, 124, 128, 128, 139, 139, 144, 144, 178, 178, 186, 186, 194, 194, 201, 201, 229, 229, 239, 239, 245, 245, 245, 245, 257, 257, 259, 259, 266, 266, 269, 269, 276, 276, 276, 276, 289, 289, 297, 297, 302, 302, 312, 312]}, "(0, 0, ζ)": {"ζ = 0": [0, 0, 0, 31, 36, 38, 53, 56, 58, 58, 68, 70, 73, 74, 74, 78, 78, 79, 81, 90, 125, 128, 144, 144, 156, 157, 178, 186, 190, 190, 192, 205, 212, 214, 223, 229, 234, 234, 241, 241, 242, 243, 246, 250, 254, 259, 262, 277, 283, 285, 289, 290, 302, 303, 307, 317, 319, 321, 323, 323], "ζ = 1/4*": [11, 13, 18, 28, 33, 37, 53, 56, 58, 59, 65, 68, 69, 73, 74, 76, 78, 79, 87, 91, 125, 127, 144, 144, 156, 157, 179, 187, 188, 190, 191, 202, 213, 219, 220, 231, 234, 235, 237, 240, 240, 247, 247, 249, 251, 255, 267, 275, 284, 287, 288, 290, 302, 302, 309, 315, 320, 321, 322, 323], "ζ = 1/2": [20, 20, 25, 25, 32, 32, 57, 57, 57, 57, 62, 62, 71, 71, 76, 76, 78, 78, 90, 90, 126, 126, 144, 144, 156, 156, 182, 182, 191, 191, 195, 195, 216, 216, 228, 228, 234, 234, 236, 236, 244, 244, 248, 248, 252, 252, 271, 271, 287, 287, 289, 289, 302, 302, 312, 312, 321, 321, 322, 322]}}, "density_of_states": {"bin_width_cm-1": 20, "percent_of_modes": [1, 3, 8, 9, 6, 4, 5, 4, 2, 7, 4, 10, 10, 10, 9, 7, 1]}, "mean_frequency_cm-1": 183, "mean_frequency_by_element_cm-1": {"In": 119, "Sb": 103, "S": 232}, "debye_temperature_of_the_mean_frequency_K": 352, "widest_gap_cm-1": 0, "zero_point_energy_meV_per_atom": 34.1, "vibrational_free_energy_meV_per_atom": {"50 K": 33, "100 K": 29, "200 K": 9, "298 K": -21, "600 K": -155, "1000 K": -392}, "vibrational_entropy_J_per_K_mol_atoms": {"50 K": 4.9, "100 K": 12.2, "200 K": 24.8, "298 K": 33.6, "600 K": 50.4, "1000 K": 62.9}, "isochoric_heat_capacity_J_per_K_mol_atoms": {"50 K": 7.2, "100 K": 14.5, "200 K": 21.1, "298 K": 23.1, "600 K": 24.5, "1000 K": 24.8}, "isochoric_specific_heat_at_298_K_J_per_g_K": 0.346, "mean_on_site_force_constant_N_per_m": {"In": 129, "Sb": 116, "S": 110}, "rms_displacement_along_one_axis_at_298_K_Å": null, "rms_displacement_along_one_axis_at_0_K_Å": null, "rms_displacement_by_axis_at_298_K_Å": null}, "ground_state": {"method": "r²SCAN+rVV10", "program": "dft", "energy_above_hull_meV_per_atom": 0, "magnetic_order": "none"}, "notes_on_the_results": {"notes": ["No mode is imaginary at the wavevectors that were calculated. Between them the interpolation dips to 14i cm⁻¹ in a few modes, which is probably its own error. Calculated directly at q = (0, 1/8, 0), where it gave 13i, the lowest mode is 23 cm⁻¹.", "The zone's boundary is listed only where a wave doubles the cell. The softest mode there has 37% of its kinetic energy on Sb, 35% on In and 28% on S, and moves the atoms mostly along a.", "The spectrum has no gap wider than 6 cm⁻¹.", "The displacements are unsettled and may be far off, and the sums at 50 to 200 K are less sure than the rest, since they rest on the longest waves, which the interpolation makes too soft.", "The remaining notes are on the crystal's structure and ground state.", "Learned potentials relaxed some other structures of this formula and put them higher, and DFT didn't calculate them, so one may still be lower."]}, "run_times": {"this_property": ["r²SCAN+rVV10 single point, 92 runs: from 12 s (20 atoms, 64 k-points) to 3.3 min (160 atoms, 8 k-points) on 16 vCPUs, summing to 59 min.", "r²SCAN DFPT permittivity and Born charges with their ground state (20 atoms, 36 k-points, further k-points of its own for the field's response): 55 s on 16 vCPUs (AMD EPYC).", "phonopy, phonon spectrum and thermal properties from given force constants (20 atoms): 3 s on 4 vCPUs (AMD EPYC).", "phonopy, phonon density of states from given force constants (20 atoms): 2 s on 4 vCPUs (AMD EPYC).", "phonopy, phonon dispersion from given force constants (20 atoms): 2 s on 4 vCPUs (AMD EPYC).", "Together these used 16 vCPU-hours."]}}